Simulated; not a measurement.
{"formula": "W18O49", "space_group": "P2/m", "property": "relaxed structure and ground state", "method": {"name": "r²SCAN+D4", "program": "dft", "in_general": "The crystal is relaxed with density functional theory in a plane-wave PAW code, using r²SCAN+D4, with spin. That is r²SCAN, a meta-GGA functional, with the D4 correction for dispersion forces. DFT starts from a learned potential's guess (PET-MAD or PET-OMat) where that lies near the starting structure, and from the starting structure too where the guess goes far. A few collinear magnetic orders are tried wherever a moment survives, and the relaxation keeps the starting symmetry unless such an order lowers it. All this is at 0 K, for perfectly ordered crystals, without zero-point energy, spin–orbit coupling or a Hubbard U. D4 adds an attraction between pairs of atoms, whose strength goes by their elements, their numbers of neighbours and their estimated charges, and a term for triples. For many elements the pairs' strength can change abruptly with the number of neighbours, which put steps of up to 40 meV per atom in the energies of their measured crystals as we scaled the cells. Such steps turned up with Be, Na, Mg, K, Ca, Cr, Mn, Fe, Co, Ni, Rb, Sr, Tc, Ru, Pd, In, Sn, Cs, Ba, Eu, Re, Os, Tl and Pb, though seldom with some of them. Smaller ones, of up to about 7 meV per atom, also turned up with some of the other elements, most often Mo and W.", "caveats": ["This is the oxide that is also written WO₂.₇₂."]}, "values": {"volume_Å3_per_atom": 13.11, "density_g_per_cm3": 7.74, "formation_energy_eV_per_atom": -2.322, "band_gap_eV": 0.0, "magnetic_order": "none"}, "structure": {"cell": {"a": 14.03, "b": 3.781, "c": 17.696, "beta": 110.65}, "sites": [["W", "2m", 0.0241, 0, 0.7762], ["W", "2m", 0.0706, 0, 0.5724], ["W", "2m", 0.1247, 0, 0.0862], ["W", "2m", 0.2006, 0, 0.4137], ["W", "2m", 0.246, 0, 0.7555], ["W", "2m", 0.2845, 0, 0.9526], ["W", "2m", 0.3526, 0, 0.2789], ["W", "2m", 0.3683, 0, 0.6274], ["W", "2m", 0.4946, 0, 0.8584], ["O", "1a", 0, 0, 0], ["O", "2m", 0.0351, 0, 0.1489], ["O", "2m", 0.0841, 0, 0.4629], ["O", "2m", 0.0916, 0, 0.3122], ["O", "2m", 0.0972, 0, 0.6936], ["O", "2m", 0.1754, 0, 0.8408], ["O", "2m", 0.2064, 0, 0.0156], ["O", "2m", 0.2339, 0, 0.1876], ["O", "2m", 0.2248, 0, 0.6358], ["O", "2m", 0.2908, 0, 0.3579], ["O", "2m", 0.3046, 0, 0.5175], ["O", "2m", 0.3548, 0, 0.8683], ["O", "2m", 0.3828, 0, 0.7448], ["O", "2m", 0.4179, 0, 0.1938], ["O", "2m", 0.4129, 0, 0.0346], ["O", "2m", 0.4951, 0, 0.3529], ["O", "2n", 0.0329, 0.5, 0.7774], ["O", "2n", 0.073, 0.5, 0.5756], ["O", "2n", 0.1277, 0.5, 0.0863], ["O", "2n", 0.1967, 0.5, 0.4167], ["O", "2n", 0.2461, 0.5, 0.7566], ["O", "2n", 0.2843, 0.5, 0.9483], ["O", "2n", 0.3571, 0.5, 0.2806], ["O", "2n", 0.3654, 0.5, 0.63], ["O", "2n", 0.4872, 0.5, 0.8609]], "relaxed_in": "r²SCAN+D4", "starting_structure": "a calculated one from the Materials Project", "before_relaxation": {"space_group": "P2/m", "cell": {"a": 14.199, "b": 3.859, "c": 18.287, "beta": 109.71}, "sites": [["W", "2m", 0.0254, 0, 0.7766], ["W", "2m", 0.083, 0, 0.5834], ["W", "2m", 0.1252, 0, 0.0849], ["W", "2m", 0.1921, 0, 0.4176], ["W", "2m", 0.2537, 0, 0.7605], ["W", "2m", 0.2865, 0, 0.9506], ["W", "2m", 0.3449, 0, 0.2797], ["W", "2m", 0.3725, 0, 0.6277], ["W", "2m", 0.4998, 0, 0.8568], ["O", "1a", 0, 0, 0], ["O", "2m", 0.0289, 0, 0.146], ["O", "2m", 0.0738, 0, 0.4687], ["O", "2m", 0.0862, 0, 0.312], ["O", "2m", 0.105, 0, 0.6998], ["O", "2m", 0.1756, 0, 0.8413], ["O", "2m", 0.2067, 0, 0.0231], ["O", "2m", 0.2267, 0, 0.1898], ["O", "2m", 0.2336, 0, 0.6398], ["O", "2m", 0.2896, 0, 0.3589], ["O", "2m", 0.3081, 0, 0.5215], ["O", "2m", 0.3619, 0, 0.8711], ["O", "2m", 0.3891, 0, 0.7455], ["O", "2m", 0.4115, 0, 0.1961], ["O", "2m", 0.4145, 0, 0.0414], ["O", "2m", 0.4882, 0, 0.3512], ["O", "2n", 0.0338, 0.5, 0.7772], ["O", "2n", 0.0812, 0.5, 0.5835], ["O", "2n", 0.1251, 0.5, 0.0878], ["O", "2n", 0.1899, 0.5, 0.4208], ["O", "2n", 0.2527, 0.5, 0.7606], ["O", "2n", 0.2853, 0.5, 0.9495], ["O", "2n", 0.3498, 0.5, 0.2793], ["O", "2n", 0.3721, 0.5, 0.6322], ["O", "2n", 0.4906, 0.5, 0.8563]]}}, "measured": ["Measured at an unlisted temperature: a = 14.028 Å, b = 3.783 Å, c = 17.704 Å and β = 110.59° (Lamire et al., Revue de Chimie Minerale 24, 369, 1987; COD 1001678). The relaxed volume is 0.1% smaller. In the measured cell, the relaxed fractional coordinates put every atom within 0.05 Å of its measured place."], "notes_on_the_results": {"notes": ["Relaxed W₁₈O₄₉: space group P2/m, 67 atoms in the primitive cell, 13.11 Å³ per atom, 7.74 g/cm³", "Neighbours: W1, W3, W4, W6, W7, W8 and W9 have 6 O at 1.78 to 2.11 Å [WO₆ octahedron, uneven bonds, angles 70 to 107°]. W2 has 6 O at 1.89 to 2.06 Å and 1 W at 2.63 Å [WO₆ octahedron, angles 70 to 99°]. W5 has 7 O at 1.89 to 2.08 Å [WO₇ pentagonal bipyramid]. O1, O2, O4, O7, O8, O10, O11, O15, O17, O18, O19, O20, O21, O22, O23, O24 and O25 have 2 W at 1.79 to 1.97 Å (156 to 180° apart). O3, O5, O6, O9 and O12 have 3 W at 1.99 to 2.11 Å. O13 has 3 W (1 at 1.99, 1 at 2.02 and 1 at 2.07 Å). O14 has 2 W at 1.78 and 2.02 Å (165° apart). O16 has 2 W at 1.82 and 1.97 Å (152° apart).", "DFT ends in this structure both from the starting structure and from a learned potential's guess.", "Formation energy: −2.322 eV per atom, from bcc W (space group Im-3m) and O₂ molecules.", "Magnetism: no moments.", "No state is clearly lower than this one, of those found from 13 collinear starts.", "Band gap (r²SCAN+D4): none, so it is a metal. Its Fermi level lies about 0.9 eV above a gap of about 0.3 eV, with 8 electrons between them for every 67 atoms. The density of states at the Fermi level, averaged over about 0.1 eV, is 0.18 per eV per atom."]}, "run_times": {"this_calculation": ["The learned potential PET-MAD, first guess at the structure, which DFT may not use (67 atoms): 29 s on 4 vCPUs (Intel Xeon).", "r²SCAN+D4 single point, 28 runs: from 17 s (67 atoms, 24 k-points, light settings) to 4.2 min (67 atoms, 24 k-points, spin-polarised, light settings) on 16 vCPUs, summing to 36 min.", "r²SCAN+D4 relaxation, 3 runs (67 atoms): from 53 s (54 k-points, 7 steps) to 4.1 min (21 k-points, spin-polarised, 11 steps) on 16 vCPUs, summing to 8.9 min.", "r²SCAN+D4 single point, 3 runs (67 atoms, 24 k-points, spin-polarised, light settings): 6.9 to 9.4 min each on 16 vCPUs (Intel Xeon), summing to 24 min.", "r²SCAN+D4 single point with band energies (67 atoms, 64 k-points, bands at 94 k-points): 1.7 min on 16 vCPUs (AMD EPYC).", "Together these used 19 vCPU-hours."]}}